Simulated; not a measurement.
{"formula": "Nb3V", "space_group": "Cmcm", "property": "electric field gradients and quadrupole couplings", "method": {"name": "r²SCAN", "program": "dft", "known_error": "In our tests on 74 crystals, none a known magnet or with a U, 83 quadrupole couplings lay typically 10% from the measured ones, but small ones can be far off, and in four salts with nearly degenerate d orbitals Fe's Mössbauer splittings were mostly 1.6 to 3 times too large."}, "notes": ["The gradients are for atoms at rest. Vzz is the tensor's principal value of largest size. A coupling is the size of eQVzz/h, for the isotope's tabulated quadrupole moment Q (Stone, IAEA, INDC(NDS)-0833, 2021). A site's number counts its element's sites in the structure's order.", "The gradients are those of the magnetic state, whose order, uneven filling of the orbitals or slight distortion can give a site a gradient or an asymmetry that the structure's symmetry forbids. Where it makes a site's atoms differ, the largest is given. An NQR line leaves out the hyperfine field of that order, which would split it.", "The remaining notes are on the crystal's structure and ground state.", "r²SCAN can give a metal moments that are too large, or that the real one lacks, and can choose the wrong order."], "caution": "Some of these results are doubtful; see the notes after them.", "structure": {"cell": {"a": 9.203, "b": 9.149, "c": 3.261}, "sites": [["Nb", "4c", 0, 0.1281, 0.25], ["Nb", "8g", 0.2461, 0.3755, 0.25], ["V", "4c", 0, 0.6221, 0.25]], "relaxed_in": "r²SCAN", "starting_structure": "a calculated one from the Alexandria database"}, "values": {"sites": {"Nb1": {"Vzz_1e21_V_per_m2": 0.85, "asymmetry": 0.8, "Vzz_axis": "at 29° to its shortest bond (to V)", "isotope": "93Nb", "quadrupole_coupling_size_MHz": 6.61, "highest_NQR_line_MHz": 1.04}, "Nb2": {"Vzz_1e21_V_per_m2": 1.49, "asymmetry": 0.55, "Vzz_axis": "at 57° to its shortest bond (to V)", "isotope": "93Nb", "quadrupole_coupling_size_MHz": 11.5, "highest_NQR_line_MHz": 1.87}, "V": {"Vzz_1e21_V_per_m2": 1.09, "asymmetry": 0.6, "isotope": "51V", "quadrupole_coupling_size_MHz": 1.37, "highest_NQR_line_MHz": 0.282}}}, "ground_state": {"method": "r²SCAN", "program": "dft", "energy_above_hull_meV_per_atom": 58, "magnetic_order": "antiferromagnetic"}, "notes_on_the_results": {"notes": ["At Nb1, a coarser mesh of k-points changes the gradient by 7%.", "By Löwdin's projections, Nb1's d orbitals hold 4.38 electrons, and dxy + dx²−y² − (dxz + dyz)/2 − dz² is +0.02, with z along the axis of Vzz; Nb2's d orbitals hold 4.42 electrons, and dxy + dx²−y² − (dxz + dyz)/2 − dz² is −0.01, with z along the axis of Vzz. These counts move charge from anions to cations, so they compare only between sites with like neighbours, and to about 0.03 electron. A positive imbalance makes Vzz more positive, but uneven p orbitals, which aren't counted, often outweigh it.", "At V, a coarser mesh of k-points may change the gradient by up to a quarter, or by 0.04 × 10²¹ V/m² where it is small.", "Where the asymmetry is near 1, Vzz's sign and axis say little.", "The remaining notes are on the crystal's structure and ground state.", "A non-collinear magnetic order, of which none was calculated, is likely to be lower.", "In its magnetic order, a distortion shifts atoms by up to 0.01 Å, which is averaged out in the structure that is given."]}, "run_times": {"this_property": ["r²SCAN single point with electric field gradients, 2 runs (16 atoms, spin-polarised): 78 s (720 k-points) and 90 s (320 k-points) on 16 vCPUs (Intel Xeon).", "r²SCAN single point (16 atoms, 320 k-points, spin-polarised): 54 s on 16 vCPUs (AMD EPYC).", "Together these used 59 vCPU-minutes."]}}